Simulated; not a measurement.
{"material": "amorphous ZrSiO₄", "defect": "holes trapped by the film itself, singly and as a closed-shell pair", "method": "These results are calculated by density functional theory, in the hybrid HSE06 unless a key names another functional. The film is modelled by 6 periodic cells, with no surface, which were chosen from 8 for a low energy, a wide gap and few dangling bonds. First the learned potential PET-MAD-S 1.6 quenched them from the melt at about 70 K/ps, with springs to keep hot anions from pairing. r²SCAN then aged each by keeping whichever of over 100 local disturbances lowered it, and r²SCAN+rVV10 relaxed it to zero stress. Plain r²SCAN then relaxed its atoms once more. Each site is one cell, with the deepest trap that was found in it at each charge. A pair can lie elsewhere than a single carrier, or switch several bonds, so U needn't be one trap's. Our plane-wave PAW DFT code relaxed each charge at fixed volume and spin, first in r²SCAN (500 eV) from distorted starts and from the neighbouring charges' structures, and then in HSE06 (450 eV) from the best of those, at Γ. Spin–orbit coupling and zero-point motion are left out. Charged cells have Kumagai and Oba's correction, and vertical levels that of Gake et al., both in our own code, with the film's dielectric constants from perturbation theory in r²SCAN, at Γ in one to three of its cells.", "known_error": "In our tests, mostly on vacancies, H and main-group guests in oxides and nitrides, a site's thermodynamic level in HSE06 moved by 0.05 eV in VASP at the same structures (root mean square), by 0.2 in a cell four times as large, and by 0.2 with 60% more starts, which moved a mean of six sites by 0.1. Most hardly moved, and a few by 1 eV or more. Those starts moved HSE06's vertical levels by 0.4 eV, and formation energies in both HSE06 and r²SCAN by 0.2, apart from two sites in Si₃N₄. Where we compared them, HSE06's gaps of such cells lay from about 1.5 eV under measured ones (SiO₂ and AlN) to about 1 over (Nb₂O₅), so whether a level near an edge is in a real film's gap isn't settled.", "check_against_measurements": "In HSE06, eleven vertical levels in amorphous oxides were 0.9 eV from measured absorption, photoemission and detrapping energies (root mean square), which misses our bar of 0.6, though an absorption also has the attraction that these leave out. The error in a change was 1.2 eV, against 2.1 for predicting none. HSE06's thermodynamic levels in two silicate glasses failed against redox potentials in melts: under 80% of pairs were in order, and changes were worse than predicting none. A melt compensates each charge and these cells don't, and the errors follow the defect's charge, by about 1 eV for each unit.", "definitions": "A level is the Fermi level at which two relaxed charges are equal in energy, whatever barrier lies between them. A vertical level keeps the atoms of its first charge, and has no attraction between electron and hole. Each method's edges are its own highest filled and lowest empty levels of the same cell with nothing added. They can be tail states, and they and the film's own traps can lie on the miscoordinated atoms that a fast quench leaves. U is the level at which a charge gains an electron less that at which it loses one. A carrier counts as spread if under about half of it lies in a sphere of 15 atoms' volume. So small a cell can't hold a shallow, hydrogen-like state. A state with no unpaired electron is spin-restricted. Each method has its own state of each charge, which is the lowest that it found, except that one with a spread carrier has to be 0.7 eV lower to count. Charges that weren't tried can be lower, as the film itself can trap further carriers. A bond is any contact within 0.45 Å of the covalent radii's sum that no third atom bridges at over 80°. An atom's spin or share is that in its Voronoi cell.", "charges_tried": ["+2", "+1", "0"], "site": "6 of 6", "the_host_cells_atoms_by_number_of_bonds_in_r2scan": {"O": {"2": 35, "3": 34, "4": 3}, "Si": {"4": 18}, "Zr": {"5": 2, "6": 10, "7": 6}}, "structure_before_relaxing_made_from_the_r2scan_host": {"lattice_angstrom": [[11.493, 0.127, -0.229], [0.129, 11.53, 0.532], [-0.223, 0.533, 11.874]], "positions_angstrom": {"O1": [0.69, 11.19, 5.48], "O2": [3.76, 3.92, 1.26], "O3": [10.2, 10.14, 3.83], "O4": [6.95, 8.45, 7.84], "O5": [6.27, 6.02, 8.61], "O6": [3.19, 11.39, 8.85], "O7": [3.93, 5.15, 7.48], "O8": [8.71, 8.94, 1.39], "O9": [8.44, 11.08, 5.5], "O10": [2.68, 10.1, 6.4], "O11": [10.08, 3.16, 7.82], "O12": [5.23, 7.72, 4.8], "O13": [10.98, 7.57, 9.25], "O14": [10.46, 5.07, 10.06], "O15": [11.54, 8.64, 5.4], "O16": [4.95, 1.86, 7.53], "O17": [3.82, 9.1, 10.24], "O18": [7.54, 11.36, 7.92], "O19": [10.24, 3.72, 0.63], "O20": [3.02, 7.05, 5.9], "O21": [3.48, 1.28, 5.2], "O22": [6.88, 4.84, 4.14], "O23": [6.75, 7.47, 2.42], "O24": [1.28, 9.05, 11.17], "O25": [6.57, 9.98, 9.75], "O26": [8.97, 4.36, 5.8], "O27": [11.13, 8.78, 13.45], "O28": [5.29, 3.03, 3.14], "O29": [2.55, 6.64, 0.9], "O30": [4.29, 5.33, 4.16], "O31": [8.18, 4.93, 10.75], "O32": [4.55, 6.66, 10.72], "O33": [1.39, 9.73, 3.57], "O34": [9.21, 3.63, 3.26], "O35": [4.28, 10.37, 4.34], "O36": [6.21, 10.03, 1.52], "O37": [0.1, 1.9, 9.8], "O38": [2.37, 0.59, 2.05], "O39": [9.17, 9.41, 8.63], "O40": [11.55, 9.71, 7.76], "O41": [2.96, 7.49, 3.36], "O42": [4.43, 7.83, 7.79], "O43": [8.82, 8.46, 5.57], "O44": [0.95, 11.07, 9.72], "O45": [5.23, 10.45, 7.42], "O46": [7.61, 9.39, 3.67], "O47": [5.19, 3.4, 5.66], "O48": [7.07, 6.38, 6.16], "O49": [8.57, 1.82, 6.14], "O50": [11.35, 6.31, 6.96], "O51": [7.18, 7.32, 10.57], "O52": [2.22, 6.84, 8.62], "O53": [2.78, 11.99, 0.08], "O54": [0.15, 0.36, 0.32], "O55": [9.56, 6.41, 0.81], "O56": [5.38, 3.83, 9.91], "O57": [4.55, 0.02, 10.54], "O58": [10.07, 11.45, 10.59], "O59": [1.4, 2.62, 0.62], "O60": [7.43, 3.57, 7.74], "O61": [6.29, 3.94, 0.83], "O62": [5.07, 1.53, 1.05], "O63": [3.18, 9.65, 1.08], "O64": [9.4, 2.46, 10.74], "O65": [1.08, 3.78, 8.33], "O66": [8.83, 6.71, 8.18], "O67": [0.55, 1.43, 7.18], "O68": [9.76, 8.74, 11.14], "O69": [8.99, 6.11, 3.79], "O70": [1.56, 5.66, 10.85], "O71": [0.67, 4.98, 2.42], "O72": [6.17, 1.0, 5.34], "Si73": [4.84, 1.78, 5.86], "Si74": [0.12, 2.5, 8.3], "Si75": [5.39, 4.18, 4.24], "Si76": [7.24, 8.97, 2.07], "Si77": [8.52, 4.61, 4.3], "Si78": [9.54, 4.05, 10.99], "Si79": [10.55, 1.3, 10.58], "Si80": [7.65, 9.83, 8.53], "Si81": [5.1, 3.08, 1.51], "Si82": [3.36, 6.64, 7.47], "Si83": [7.32, 6.81, 7.65], "Si84": [8.76, 3.23, 6.93], "Si85": [0.22, 9.81, 4.7], "Si86": [9.93, 8.02, 0.87], "Si87": [7.61, 0.58, 5.95], "Si88": [3.86, 6.85, 4.49], "Si89": [8.87, 9.81, 4.64], "Si90": [1.6, 1.04, 0.66], "Zr91": [2.65, 11.39, 4.5], "Zr92": [10.99, 9.79, 9.79], "Zr93": [1.9, 8.35, 1.93], "Zr94": [1.38, 11.11, 7.67], "Zr95": [9.2, 6.89, 10.25], "Zr96": [5.49, 4.02, 8.0], "Zr97": [1.93, 4.5, 0.93], "Zr98": [0.52, 5.55, 8.96], "Zr99": [2.58, 10.75, 10.82], "Zr100": [4.62, 11.22, 1.19], "Zr101": [10.51, 8.03, 7.04], "Zr102": [10.24, 4.96, 2.11], "Zr103": [5.49, 8.12, 9.6], "Zr104": [6.39, 4.79, -0.94], "Zr105": [2.58, 7.43, 10.82], "Zr106": [4.42, 9.31, 6.1], "Zr107": [7.33, 7.28, 4.37], "Zr108": [5.13, 11.56, 9.09]}}, "gap_in_hse06_ev": 5.68, "gap_in_r2scan_ev": 4.44, "levels": [{"charges": "+2/+1", "above_valence_edge_in_hse06_ev": 1.46, "below_conduction_edge_in_hse06_ev": 4.22, "above_valence_edge_in_r2scan_ev": 0.37}, {"charges": "+1/0", "above_valence_edge_in_hse06_ev": 0.79, "below_conduction_edge_in_hse06_ev": 4.89, "above_valence_edge_in_r2scan_ev": 0.17}, {"charges": "+2/0", "above_valence_edge_in_hse06_ev": 1.12, "below_conduction_edge_in_hse06_ev": 4.55, "above_valence_edge_in_r2scan_ev": 0.27}], "vertical_levels": [{"from_charge": "+1", "to_charge": "0", "above_valence_edge_in_hse06_ev": 2.7, "below_conduction_edge_in_hse06_ev": 2.98}], "u_by_charge_in_hse06_ev": {"+1": -0.66}, "states_in_hse06": [{"charge": "+2", "unpaired_electrons": 0, "carriers": "bound", "lowest_of_the_charges_tried_at_fermi_levels": "below 1.12 eV", "correction_included_in_hse06_ev": 0.58, "new_bonds_between_anions": ["O15–O40 at 1.45 Å"], "trapped_pairs": [{"what": "two holes, in a new bond", "mainly_on": [{"atom": "O15", "bonds": "O at 1.45, Si at 1.73, Zr at 2.27 Å"}, {"atom": "O40", "bonds": "O at 1.45, Zr at 2.17, Zr at 2.27 Å"}]}], "other_minima": [{"uncorrected_energy_over_this_in_hse06_ev": 0.16, "unpaired_electrons": 0}], "unpaired_electrons_tried_in_either_method": [0], "starts": {"HSE06": 2, "r²SCAN": 22}, "largest_force_ev_per_angstrom": 0.042, "relaxed_positions_of_atoms_that_moved_over_0.15_angstrom": {"O1": [0.77, 11.43, 5.38], "O15": [11.68, 8.99, 5.69], "O37": [0.13, 1.67, 9.72], "O39": [9.24, 9.54, 8.59], "O40": [11.68, 9.59, 7.0], "O44": [0.89, 10.66, 9.31], "O58": [10.15, 11.37, 10.76], "O65": [1.03, 3.78, 8.48], "Si85": [0.26, 10.06, 4.67], "Zr91": [2.79, 11.44, 4.41], "Zr92": [10.9, 9.74, 9.95], "Zr94": [1.52, 11.28, 7.52], "Zr101": [10.35, 7.88, 7.15]}}, {"charge": "+1", "unpaired_electrons": 1, "carriers": "bound", "correction_included_in_hse06_ev": 0.16, "atoms_with_most_spin": [{"atom": "O44", "spin": 0.57, "bonds": "Zr at 2.11, Zr at 2.15, Zr at 2.25 Å"}, {"atom": "O37", "spin": 0.33, "bonds": "Si at 1.67, Si at 1.67 Å"}], "other_minima": [{"uncorrected_energy_over_this_in_hse06_ev": 0.09, "unpaired_electrons": 1}], "unpaired_electrons_tried_in_either_method": [1], "starts": {"HSE06": 6, "r²SCAN": 10}, "largest_force_ev_per_angstrom": 0.029, "relaxed_positions_of_atoms_that_moved_over_0.15_angstrom": {"O24": [1.3, 9.13, 10.93], "O37": [0.11, 1.65, 9.71], "O44": [0.84, 11.27, 9.77], "O65": [0.98, 3.75, 8.44]}}, {"charge": "0", "unpaired_electrons": 0, "lowest_of_the_charges_tried_at_fermi_levels": "above 1.12 eV", "unpaired_electrons_tried_in_either_method": [0], "starts": {"HSE06": 2, "r²SCAN": 4}, "largest_force_ev_per_angstrom": 0.023}]}